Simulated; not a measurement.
{"formula": "TaRh2Ir", "space_group": "P4/mmm", "property": "relaxed structure and formation energy", "method": {"name": "r²SCAN", "program": "dft", "known_error": "On alloys and other crystals with few anions or none in our tests, it missed measured formation enthalpies by 0.05 eV per atom and volumes by 1.5% on average. Its competing phases and elements may have used one too. Put on one zero, their energies agreed within 0.13 meV per atom in nine of ten, but about one magnetic run in fifty ended in another state."}, "notes": ["A learned potential took the relaxation's first steps, and DFT finished it. No distortion of lower symmetry was looked for, except any that an order of spins or orbitals brings, so the crystal may be unstable against one.", "The values with spin–orbit coupling rest on a further run, with no atom moved. All the others leave it out.", "The hull is built from a list of measured and predicted phases of these elements, in the same method. Most of those were relaxed by a learned potential and then loosely by DFT, which in a few left the potential's cell as it was.", "In our tests the cohesive energies of 22 transition metals missed by 0.4 eV per atom on average, and a compound carries its elements' errors in proportion.", "The states at the Fermi level are averaged over about 0.1 eV.", "The formation energy is relative to bcc Ta, fcc Rh and fcc Ir.", "Our list of phases has no other structure of this formula, so none was compared."], "structure": {"cell": {"a": 3.864, "c": 3.899}, "sites": [["Ta", "1a", 0, 0, 0], ["Rh", "2e", 0, 0.5, 0.5], ["Ir", "1c", 0.5, 0.5, 0]], "relaxed_in": "r²SCAN", "before_relaxation": {"source": "a calculated one from the Alexandria database", "space_group": "P4/mmm", "cell": {"a": 3.899, "c": 3.927}, "sites": [["Ta", "1a", 0, 0, 0], ["Rh", "2e", 0, 0.5, 0.5], ["Ir", "1c", 0.5, 0.5, 0]]}}, "values": {"formation_energy_eV_per_atom": -0.688, "energy_above_hull_meV_per_atom": 0, "cohesive_energy_eV_per_atom": 7.18, "band_gap_eV": 0.0, "states_at_fermi_level_per_eV_per_atom": 0.39, "unenhanced_sommerfeld_coefficient_mJ_per_K2_per_mol_of_atoms": 0.93, "density_g_per_cm3": 16.52, "volume_Å3_per_atom": 14.55, "magnetic_order": "none", "formation_energy_with_spin_orbit_eV_per_atom": -0.691, "band_gap_with_spin_orbit_eV": 0.0, "states_at_fermi_level_with_spin_orbit_per_eV_per_atom": 0.39, "dimensions_of_bonding": 3, "is_polar": false, "nearest_neighbours_Å": {"Rh–Rh": 2.73, "Ta–Ir": 2.73}, "neighbours": {"Ta": "4 Ir at 2.73 Å and 8 Rh at 2.74 Å [cuboctahedron]", "Rh": "4 Rh at 2.73 Å, 4 Ta at 2.74 Å and 4 Ir at 2.74 Å [cuboctahedron]", "Ir": "4 Ta at 2.73 Å and 8 Rh at 2.74 Å [cuboctahedron]"}, "shortest_distances_of_other_pairs_Å": {"Ta–Ta": 3.86, "Ir–Ir": 3.86}, "lowest_mixture_of_other_formulas": [{"formula": "Ta2Rh3Ir3", "space_group": "Pmmm", "share_of_atoms": 0.667, "formation_energy_eV_per_atom": -0.706, "structure_is_from": "OQMD"}, {"formula": "TaRh3", "space_group": "Pm-3m", "share_of_atoms": 0.333, "formation_energy_eV_per_atom": -0.649, "structure_is_from": "the Materials Project"}], "energy_above_that_mixture_meV_per_atom": -2}, "notes_on_the_results": {"notes": ["No lower state came from starting with parallel spins."]}, "run_times": {"relaxation_and_ground_state": ["The learned potential PET-MAD, first guess at the structure, which DFT may not use (4 atoms): 10 s on 4 vCPUs (AMD EPYC).", "r²SCAN single point, 4 runs (4 atoms): from 5 s (588 k-points, light settings) to 9 s (588 k-points, spin-polarised, light settings) on 4 vCPUs (AMD EPYC), summing to 30 s.", "r²SCAN relaxation (4 atoms, 600 k-points, 5 steps): 11 s on 4 vCPUs (AMD EPYC).", "r²SCAN relaxation (4 atoms, 3,456 k-points, 4 steps): 12 s on 16 vCPUs (AMD EPYC).", "r²SCAN single point with band energies (4 atoms, 686 k-points, bands at 333 k-points): 13 s on 4 vCPUs (AMD EPYC).", "r²SCAN single point with density of states (4 atoms, 2,662 k-points): 15 s on 4 vCPUs (AMD EPYC).", "r²SCAN+SOC single point with density of states (4 atoms, 2,662 k-points): 17 s on 16 vCPUs (AMD EPYC).", "Together these used 13 vCPU-minutes."]}}